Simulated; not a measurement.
{"formula": "Cu4TiTe4", "space_group": "I-42m", "property": "effective masses", "method": {"name": "r²SCAN without spin–orbit coupling or phonons, as the bare bands' conductivity masses, averaged over each edge's carriers at 300 K", "program": "The DFT code and BoltzTraP2 26.3.1", "known_error": "In our tests against HSE06 with spin–orbit coupling, r²SCAN's mean masses were 8% off for the electrons of 12 semiconductors and 13% off for the holes of nine, which were mostly too light."}, "notes": ["A carrier's mass is the harmonic mean over directions.", "The distance to the next band is the least at one k-point, among the states within 0.1 eV of the edge.", "Spin–orbit coupling on its heavy atoms can change the masses markedly.", "Spin–orbit coupling splits a degenerate valence top, and can make the holes' density-of-states mass lighter.", "Coordinates of k are in the reciprocal axes of the conventional cell.", "The remaining notes are on the crystal's structure and ground state.", "r²SCAN puts Cu's and Ag's filled d levels too high, so such a compound's gap is typically 0.6 to 1.1 eV too narrow, and can close."], "caution": "Some of these results are doubtful; see the notes after them.", "values": {"electron_mass_mₑ": 1.0, "electron_masses_by_direction_mₑ": {"in the ab plane": 1.1, "along c": 0.86}, "electron_density_of_states_mass_mₑ": 2.3, "effective_density_of_conduction_states_at_300_K_per_cm3": 8.6e+19, "conduction_bottom_at": "near k = (0.17, 0.17, 1)", "distance_to_the_next_conduction_band_eV": 0.06, "hole_mass_mₑ": 1.2, "hole_masses_by_direction_mₑ": {"in the ab plane": 1.1, "along c": 1.9}, "hole_density_of_states_mass_mₑ": 3.7, "effective_density_of_valence_states_at_300_K_per_cm3": 1.8e+20, "valence_top_at": "Γ", "distance_to_the_next_valence_band_eV": 0.0}, "structure": {"cell": {"a": 5.959, "c": 12.052}, "sites": [["Cu", "4c", 0, 0.5, 0], ["Cu", "4e", 0, 0, 0.2367], ["Ti", "2a", 0, 0, 0], ["Te", "8i", 0.2426, 0.2426, 0.3745]], "relaxed_in": "r²SCAN", "starting_structure": "a calculated one, made by putting other elements into a structure from the Materials Project or the Crystallography Open Database and relaxing it with the learned potential PET-OMat"}, "ground_state": {"method": "r²SCAN", "program": "dft", "energy_above_hull_meV_per_atom": 0, "magnetic_order": "none"}, "notes_on_the_results": {"notes": ["Two bands meet at the valence top, to within 5 meV.", "HSE06 puts the valence top near k = (0.45, 0.45, 0), so the holes' masses may differ from these.", "With spin–orbit coupling the valence top is at a point near k = (0.45, 0.44, 0.01), so the holes' masses may differ from these."]}, "run_times": {"this_property": ["r²SCAN single point with band energies, 3 runs (9 atoms, 75 k-points): from 11 s (bands at 1 k-point) to 36 s (bands at 96 k-points) on 4 vCPUs (AMD EPYC), summing to 68 s.", "r²SCAN single point with band energies, 4 runs (9 atoms, 75 k-points): from 19 s (bands at 190 k-points) to 37 s (bands at 320 k-points) on 16 vCPUs (AMD EPYC), summing to 1.8 min.", "BoltzTraP2, band interpolation and Boltzmann transport (9 atoms, 8 bands, 521 irreducible k-points): 14 s on 4 vCPUs (AMD EPYC).", "Together these used 34 vCPU-minutes."]}}